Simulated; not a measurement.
{"material": "amorphous Tm₀.₈Y₀.₂O₁.₅ on monolayer WS₂", "family": "amorphous insulators on monolayer channels", "design": {"channel": "WS2", "host": "Tm", "guest": "Y", "share": 0.2, "nitrogen": 0}, "what": "one periodic stack of amorphous Tm₀.₈Y₀.₂O₁.₅ and monolayer WS₂, with two interfaces", "formula": "Tm35W12Y9H8O70S24", "method": "A stack is periodic, with one perfect trigonal prismatic sheet of 12 formula units between the two faces of a film of the insulator. The film was melted and quenched alone by the learned potential PET-MAD, with every mass set to 25 u, and four hydrogens on each face, which extra anions balance (two H₂O in an oxide). Restraints kept it within 21 Å, the anions apart, and each hydrogen on an anion near its face. That potential, with D3's dispersion, laid the sheet on the film and set the stack's height. Then r²SCAN+rVV10 relaxed its atoms for up to about eight steps at Γ, and r²SCAN at one other k-point lined up the sheet and the film's middle by the potentials at their atoms. The insulator's edges are medians over 6 cells of the glass alone, which PET-MAD quenched and r²SCAN relaxed. They are from PBE0 with 1/ε∞ of exact exchange, in one snapshot of PET-MAD's zero-point and 300 K vibrations. The sheet is cut from the 2H crystal, as r²SCAN+rVV10 relaxes that. Its edges are the free sheet's in HSE06, each moved as spin–orbit coupling moves r²SCAN's. The code is our DFT code, but for the crystal, the spin–orbit shifts and the glass's ε∞, which are VASP's.", "check_against_measurements": {"summary": "This method failed its check, against 20 barriers for holes by photoemission on MoS₂ and WS₂ of one or more layers. A change of insulator was 1.31 eV off (root mean square), where 0.5 was allowed and predicting no change gives 1.28. The values were 1.0 eV off, and the worst, one each of TiO₂ and ZnO, 2.5 eV. Three changes of channel on silica were 0.95 eV off, against 0.57. Six conduction edges by internal photoemission were from 0.4 eV too low to 1.4 eV too high. These figures are from before hydrogen was tethered to the anions in the melt. The channel's gap, which the barrier for electrons subtracts, is unchecked, as are the density, the permittivity and the bonds.", "properties": {}}, "known_limit": "Where our DFT code holds a lanthanide's 4f shell in the core, it uses pslibrary's PAW files with an added f projector. That projector was set by agreement with VASP, so a repeat in VASP isn't wholly independent.", "caveats": ["The barriers rest on the dipoles of the film's faces, which the potential and the assumed amount of hydrogen set, and the standard errors leave that out. The potential feels no long-range field, and nothing keeps a film unpolarised. So a stack's barriers are for the film's middle, between faces whose own can differ by 2 eV. An insulator that is grown on a sheet may meet it quite differently, and its screening of the sheet's gap isn't included.", "A stack has a gap if r²SCAN gives it over 0.3 eV at its one k-point. The others are averaged in, and the mean is unsound if they are the majority.", "The learned potential treated Tm as Lu. DFT has Tm with its 4f shell in the core, so the edges leave out any 4f levels.", "By our own rule, a cell is partly crystallised if its cations' strongest Bragg peak is over half a perfect crystal's. Glassy ones have 0.15 to 0.4 of it, and some lie between.", "The hybrid's gaps of these glasses can miss those of real films by about 2 eV either way. Silica's is 9.9 eV against a measured 8.9 (Afanas'ev and Stesmans, 2000).", "The quick quench leaves defects in some films, such as molecules of water, or silicon with under four anions."], "this_stack": {"electron_barrier_ev": 3.14, "hole_barrier_ev": 0.469, "r2scan_gap_at_one_k_point_ev": 1.444}, "mean_of_all_stacks": {"electron_barrier_ev": 3.063, "hole_barrier_ev": 0.546, "percent_with_a_gap": 100.0}, "partly_crystallised": false, "strongest_bragg_peak_of_the_cations": 0.408, "closest_pair_across_without_hydrogen": {"atoms": "S–O", "angstrom": 2.88}, "hydrogens_on_no_anion": 0, "oxygens_with_two_or_more_hydrogens": 0, "quench_ps": 15.0, "structure_from_learned_potential": {"lattice_angstrom": [[10.97, 0.0, 0.0], [-5.485, 9.5, 0.0], [0.0, 0.0, 24.846]], "sites_fractional": [["W", 0.1661, 0.6822, 0.0508], ["S", 0.8349, 0.3477, 0.9865], ["S", 0.8321, 0.3479, 0.1119], ["W", 0.3326, 0.0146, 0.049], ["S", 0.0011, 0.6809, 0.9862], ["S", 0.9958, 0.6805, 0.1111], ["W", 0.1668, 0.1815, 0.0494], ["S", 0.8336, 0.8483, 0.9857], ["S", 0.8334, 0.8479, 0.1117], ["W", 0.3346, 0.5152, 0.0505], ["S", 0.9999, 0.1815, 0.9871], ["S", 0.9999, 0.181, 0.1126], ["W", 0.5003, 0.8478, 0.05], ["S", 0.1691, 0.5181, 0.9894], ["S", 0.1663, 0.5151, 0.1135], ["W", 0.4996, 0.3493, 0.0479], ["S", 0.1671, 0.015, 0.9861], ["S", 0.1666, 0.0144, 0.1121], ["W", 0.6666, 0.6814, 0.0488], ["S", 0.3312, 0.349, 0.9859], ["S", 0.3343, 0.3474, 0.1122], ["W", 0.8331, 0.0144, 0.0493], ["S", 0.499, 0.6814, 0.9869], ["S", 0.5017, 0.6822, 0.1127], ["W", 0.6674, 0.1809, 0.0487], ["S", 0.3321, 0.8466, 0.9874], ["S", 0.334, 0.8503, 0.1131], ["W", 0.8317, 0.5135, 0.0486], ["S", 0.4998, 0.1806, 0.9856], ["S", 0.5007, 0.1835, 0.1096], ["W", 0.9998, 0.8485, 0.0487], ["S", 0.6667, 0.5154, 0.9853], ["S", 0.6654, 0.514, 0.1113], ["W", 0.0001, 0.3478, 0.0504], ["S", 0.666, 0.013, 0.9863], ["S", 0.667, 0.0155, 0.1123], ["O", 0.7211, 0.367, 0.6168], ["O", 0.8471, 0.7532, 0.2962], ["Y", 0.5643, 0.5635, 0.7981], ["O", 0.2015, 0.7293, 0.5679], ["O", 0.7542, 0.5497, 0.4171], ["O", 0.5839, 0.4, 0.7377], ["Tm", 0.1261, 0.1016, 0.6603], ["O", 0.9942, 0.1128, 0.8371], ["O", 0.2832, 0.5737, 0.451], ["Tm", 0.3029, 0.9925, 0.3902], ["O", 0.0275, 0.56, 0.3433], ["O", 0.2319, 0.4707, 0.6776], ["Tm", 0.3083, 0.6226, 0.7459], ["O", 0.9375, 0.8891, 0.6434], ["O", 0.762, 0.1474, 0.8061], ["Y", 0.0067, 0.5047, 0.8272], ["O", 0.5237, 0.7121, 0.3553], ["O", 0.6542, 0.9783, 0.4181], ["O", 0.9475, 0.9626, 0.49], ["O", 0.3295, 0.7459, 0.6628], ["Tm", 0.3118, 0.9083, 0.8174], ["Tm", 0.7369, 0.8056, 0.6832], ["O", 0.9447, 0.1452, 0.6419], ["O", 0.5202, 0.6441, 0.7215], ["Tm", 0.6285, 0.2558, 0.2886], ["O", 0.4604, 0.0631, 0.3277], ["Tm", 0.4271, 0.4915, 0.6574], ["O", 0.9748, 0.2939, 0.413], ["O", 0.4077, 0.4003, 0.4206], ["Tm", 0.56, 0.3601, 0.4565], ["Tm", 0.2257, 0.7298, 0.482], ["O", 0.7589, 0.2739, 0.354], ["Tm", 0.5546, 0.9311, 0.3347], ["O", 0.4437, 0.0951, 0.7679], ["Tm", 0.5059, 0.7562, 0.4389], ["Tm", 0.6777, 0.6349, 0.3511], ["O", 0.1487, 0.2803, 0.4877], ["Tm", 0.1929, 0.3074, 0.3954], ["Tm", 0.9428, 0.2872, 0.3192], ["Tm", 0.9931, 0.9429, 0.3337], ["Tm", 0.9856, 0.3298, 0.4985], ["O", 0.7813, 0.2659, 0.7046], ["O", 0.3457, 0.8167, 0.3992], ["O", 0.4804, 0.9382, 0.8701], ["Tm", 0.6336, 0.9264, 0.811], ["O", 0.1616, 0.9046, 0.3206], ["Tm", 0.3625, 0.4639, 0.5012], ["O", 0.455, 0.1336, 0.4497], ["O", 0.399, 0.331, 0.8188], ["O", 0.1476, 0.1801, 0.7415], ["Tm", 0.8442, 0.4851, 0.5462], ["O", 0.369, 0.5576, 0.8157], ["Y", 0.2024, 0.3336, 0.8291], ["O", 0.997, 0.6335, 0.6556], ["O", 0.5511, 0.1102, 0.5706], ["O", 0.801, 0.9606, 0.7468], ["O", 0.0864, 0.402, 0.7767], ["Tm", 0.4789, 0.8186, 0.5908], ["O", 0.1773, 0.4122, 0.3268], ["O", 0.7563, 0.3197, 0.4809], ["Tm", 0.87, 0.0467, 0.4271], ["O", 0.4477, 0.1396, 0.2295], ["O", 0.6017, 0.9833, 0.6512], ["O", 0.0719, 0.3878, 0.8838], ["O", 0.5805, 0.6459, 0.4828], ["Y", 0.9185, 0.6061, 0.2788], ["O", 0.658, 0.5881, 0.6421], ["O", 0.3725, 0.7928, 0.2859], ["O", 0.1071, 0.8954, 0.8031], ["O", 0.6921, 0.8448, 0.5908], ["O", 0.0045, 0.5602, 0.4772], ["O", 0.4454, 0.855, 0.7661], ["Y", 0.6817, 0.2809, 0.7826], ["O", 0.1535, 0.8755, 0.4612], ["Tm", 0.7631, 0.1914, 0.6238], ["O", 0.7016, 0.7799, 0.8357], ["O", 0.1335, 0.0392, 0.5759], ["O", 0.8362, 0.7278, 0.7395], ["Tm", 0.3665, 0.2283, 0.7461], ["O", 0.8864, 0.5155, 0.7611], ["Tm", 0.8731, 0.4422, 0.4074], ["O", 0.8609, 0.3784, 0.2484], ["Tm", 0.7705, 0.4986, 0.6866], ["O", 0.7752, 0.4151, 0.8571], ["O", 0.3843, 0.2822, 0.5227], ["O", 0.4253, 0.5829, 0.5806], ["Tm", 0.6048, 0.0853, 0.4888], ["O", 0.1752, 0.6975, 0.787], ["O", 0.8891, 0.7048, 0.5477], ["Tm", 0.1391, 0.5615, 0.6278], ["O", 0.7041, 0.0833, 0.2749], ["Y", 0.9209, 0.7598, 0.4602], ["Tm", 0.9091, 0.8981, 0.8037], ["O", 0.8408, 0.8406, 0.3958], ["Tm", 0.0779, 0.8243, 0.6039], ["O", 0.4609, 0.8545, 0.5071], ["O", 0.2019, 0.9388, 0.6799], ["O", 0.6361, 0.4506, 0.5345], ["O", 0.1634, 0.0975, 0.3988], ["Y", 0.1957, 0.0971, 0.4919], ["Tm", 0.6668, 0.6523, 0.56], ["O", 0.9464, 0.1046, 0.3413], ["Tm", 0.5054, 0.2714, 0.5873], ["O", 0.366, 0.2659, 0.6544], ["Y", 0.4229, 0.9563, 0.6941], ["O", 0.6837, 0.469, 0.3036], ["Tm", 0.2602, 0.6314, 0.3433], ["O", 0.1064, 0.7478, 0.2261], ["Tm", 0.0412, 0.7464, 0.7352], ["Tm", 0.3017, 0.9265, 0.2602], ["Y", 0.9291, 0.1957, 0.7394], ["O", 0.8243, 0.1189, 0.5184], ["Tm", 0.9023, 0.0027, 0.5709], ["O", 0.9741, 0.3991, 0.578], ["H", 0.8666, 0.3592, 0.2108], ["H", 0.4494, 0.1726, 0.1935], ["H", 0.1095, 0.7168, 0.1901], ["H", 0.7075, 0.0515, 0.2391], ["H", 0.7477, 0.3744, 0.8925], ["H", 0.0629, 0.3765, 0.9221], ["H", 0.9369, 0.138, 0.8587], ["H", 0.501, 0.9599, 0.9075]]}, "structure_after_r2scan": {"lattice_angstrom": [[10.97, 0.0, 0.0], [-5.485, 9.5, 0.0], [0.0, 0.0, 24.846]], "sites_fractional": [["W", 0.1495, 0.7297, 0.0499], ["S", 0.8186, 0.396, 0.9867], ["S", 0.8163, 0.3971, 0.1124], ["W", 0.3166, 0.0629, 0.0488], ["S", 0.9841, 0.73, 0.9857], ["S", 0.9814, 0.7294, 0.1121], ["W", 0.151, 0.2296, 0.0493], ["S", 0.8168, 0.897, 0.9858], ["S", 0.8163, 0.8944, 0.1127], ["W", 0.3171, 0.5635, 0.0489], ["S", 0.9816, 0.2273, 0.9881], ["S", 0.9843, 0.229, 0.1132], ["W", 0.4831, 0.8958, 0.0495], ["S", 0.1497, 0.5641, 0.9867], ["S", 0.1515, 0.5632, 0.1128], ["W", 0.4837, 0.3977, 0.0476], ["S", 0.1502, 0.0631, 0.9857], ["S", 0.1505, 0.0626, 0.1124], ["W", 0.6502, 0.7296, 0.0486], ["S", 0.3154, 0.3965, 0.9851], ["S", 0.3184, 0.3971, 0.1118], ["W", 0.816, 0.0613, 0.0503], ["S", 0.4834, 0.7301, 0.9856], ["S", 0.484, 0.7293, 0.1123], ["W", 0.6506, 0.2295, 0.0492], ["S", 0.3156, 0.8951, 0.9863], ["S", 0.3168, 0.8971, 0.1127], ["W", 0.8165, 0.5634, 0.0486], ["S", 0.4842, 0.2292, 0.9851], ["S", 0.4839, 0.2326, 0.1102], ["W", 0.9832, 0.8964, 0.049], ["S", 0.6511, 0.5642, 0.9847], ["S", 0.6495, 0.5625, 0.1116], ["W", 0.9843, 0.3967, 0.05], ["S", 0.6511, 0.0627, 0.9868], ["S", 0.6491, 0.0626, 0.113], ["O", 0.7207, 0.3478, 0.6191], ["O", 0.8542, 0.7399, 0.2948], ["Y", 0.5701, 0.5534, 0.7986], ["O", 0.205, 0.7134, 0.5675], ["O", 0.758, 0.5369, 0.4176], ["O", 0.5884, 0.3906, 0.7396], ["Tm", 0.1321, 0.0872, 0.6607], ["O", 0.9942, 0.104, 0.8422], ["O", 0.2859, 0.5572, 0.4469], ["Tm", 0.307, 0.9771, 0.3899], ["O", 0.0291, 0.5396, 0.3433], ["O", 0.2355, 0.4574, 0.6794], ["Tm", 0.3149, 0.6119, 0.7465], ["O", 0.9434, 0.8773, 0.6428], ["O", 0.7754, 0.1418, 0.8115], ["Y", 0.0141, 0.495, 0.8258], ["O", 0.5315, 0.7, 0.3549], ["O", 0.6586, 0.9636, 0.419], ["O", 0.9557, 0.9482, 0.4892], ["O", 0.3344, 0.7355, 0.6631], ["Tm", 0.3205, 0.8982, 0.8171], ["Tm", 0.7413, 0.8023, 0.6822], ["O", 0.9503, 0.1312, 0.6429], ["O", 0.5255, 0.6345, 0.7227], ["Tm", 0.6338, 0.2406, 0.288], ["O", 0.4613, 0.0459, 0.3254], ["Tm", 0.4319, 0.4789, 0.6582], ["O", 0.9771, 0.2814, 0.4122], ["O", 0.4043, 0.3773, 0.421], ["Tm", 0.5628, 0.3492, 0.4587], ["Tm", 0.2296, 0.7133, 0.4815], ["O", 0.7573, 0.2538, 0.3539], ["Tm", 0.5602, 0.9168, 0.3358], ["O", 0.4564, 0.0855, 0.7685], ["Tm", 0.5128, 0.7393, 0.4391], ["Tm", 0.6852, 0.6226, 0.3509], ["O", 0.1471, 0.2593, 0.4861], ["Tm", 0.1933, 0.2885, 0.3941], ["Tm", 0.9473, 0.2744, 0.3195], ["Tm", 0.9997, 0.9304, 0.3337], ["Tm", 0.9873, 0.3148, 0.4986], ["O", 0.7829, 0.2444, 0.706], ["O", 0.3552, 0.8055, 0.3987], ["O", 0.4882, 0.929, 0.8716], ["Tm", 0.6427, 0.9174, 0.8104], ["O", 0.1626, 0.8805, 0.3194], ["Tm", 0.3589, 0.4468, 0.5018], ["O", 0.4535, 0.118, 0.4519], ["O", 0.4003, 0.3163, 0.8213], ["O", 0.1498, 0.1657, 0.7427], ["Tm", 0.8488, 0.4712, 0.548], ["O", 0.3737, 0.5451, 0.8168], ["Y", 0.2062, 0.3218, 0.8301], ["O", 0.0001, 0.6202, 0.6545], ["O", 0.5508, 0.0824, 0.5742], ["O", 0.8082, 0.9544, 0.7484], ["O", 0.0908, 0.3892, 0.7775], ["Tm", 0.4838, 0.8074, 0.5907], ["O", 0.1799, 0.3961, 0.3253], ["O", 0.7567, 0.3032, 0.4821], ["Tm", 0.8756, 0.0335, 0.428], ["O", 0.4583, 0.1168, 0.2247], ["O", 0.6145, 0.96, 0.655], ["O", 0.0978, 0.4018, 0.8894], ["O", 0.5772, 0.6168, 0.4819], ["Y", 0.9274, 0.5944, 0.2795], ["O", 0.6622, 0.5808, 0.6431], ["O", 0.3777, 0.7752, 0.2858], ["O", 0.1188, 0.8899, 0.8029], ["O", 0.6984, 0.833, 0.5882], ["O", 0.0069, 0.5418, 0.4777], ["O", 0.4508, 0.8432, 0.7668], ["Y", 0.6924, 0.2715, 0.7821], ["O", 0.1585, 0.859, 0.4606], ["Tm", 0.7682, 0.1746, 0.6246], ["O", 0.7104, 0.7712, 0.8362], ["O", 0.1433, 0.0267, 0.5755], ["O", 0.8457, 0.7231, 0.7396], ["Tm", 0.3715, 0.2141, 0.7481], ["O", 0.8907, 0.5026, 0.7603], ["Tm", 0.8727, 0.4246, 0.4075], ["O", 0.866, 0.3653, 0.2484], ["Tm", 0.7727, 0.4908, 0.6864], ["O", 0.7843, 0.4065, 0.8578], ["O", 0.3876, 0.2714, 0.5244], ["O", 0.426, 0.57, 0.5808], ["Tm", 0.6068, 0.0681, 0.489], ["O", 0.1801, 0.6867, 0.7876], ["O", 0.8933, 0.692, 0.5474], ["Tm", 0.1448, 0.5477, 0.6277], ["O", 0.7098, 0.0703, 0.2742], ["Y", 0.9269, 0.7457, 0.4602], ["Tm", 0.9203, 0.8927, 0.8034], ["O", 0.8444, 0.8254, 0.395], ["Tm", 0.0838, 0.8114, 0.6028], ["O", 0.4634, 0.8365, 0.5064], ["O", 0.2086, 0.9265, 0.6806], ["O", 0.6405, 0.4336, 0.5376], ["O", 0.1655, 0.0765, 0.3972], ["Y", 0.2045, 0.0836, 0.4912], ["Tm", 0.6689, 0.6366, 0.5598], ["O", 0.9536, 0.0931, 0.3419], ["Tm", 0.5062, 0.2497, 0.5886], ["O", 0.372, 0.253, 0.6561], ["Y", 0.4354, 0.9463, 0.694], ["O", 0.6946, 0.4561, 0.3033], ["Tm", 0.2644, 0.614, 0.3453], ["O", 0.1143, 0.7203, 0.2224], ["Tm", 0.0483, 0.7376, 0.7343], ["Tm", 0.3071, 0.9073, 0.2599], ["Y", 0.9407, 0.1872, 0.7372], ["O", 0.8269, 0.1023, 0.5172], ["Tm", 0.9095, 0.9895, 0.5696], ["O", 0.9753, 0.3806, 0.5795], ["H", 0.8748, 0.3426, 0.2118], ["H", 0.45, 0.1603, 0.1925], ["H", 0.1382, 0.6666, 0.1983], ["H", 0.7097, 0.0368, 0.2383], ["H", 0.7521, 0.3573, 0.8915], ["H", 0.0232, 0.3225, 0.9079], ["H", 0.9166, 0.1233, 0.8462], ["H", 0.5263, 0.9775, 0.9049]]}, "definitions": "The barrier for holes is the channel's valence edge less the insulator's, and that for electrons is the insulator's conduction edge less the channel's. By our own rule, the glass's valence edge passes over one filled level for every 20 anions, which in oxides usually puts it 0.2 to 0.7 eV under the highest, and with nitrogen can put it further. Its conduction edge passes over up to as many empty levels that are spread over fewer than ten atoms.", "run_times": ["r²SCAN and HSE06 on the channel in our DFT code, 2 runs (3 to 12 atoms): 22 to 28 s each on 16 vCPUs (AMD EPYC, Intel Xeon).", "melt, quench and vibrations of the glass with PET-MAD, 6 runs (100 atoms): 1,908 to 2,593 s each on 4 vCPUs (AMD EPYC).", "r²SCAN relaxation of the glass in our DFT code, 6 runs (100 atoms): 196 to 420 s each on 16 vCPUs (AMD EPYC).", "levels of the glass in our DFT code, once with HSE06 and twice with dielectric-dependent PBE0, 6 runs (100 atoms): 284 to 430 s each on 16 vCPUs (AMD EPYC, Intel Xeon).", "melt and quench of the film with PET-MAD, 16 runs (122 atoms): 1,305 to 2,441 s each on 4 vCPUs (AMD EPYC).", "relaxation of the sheet on the film with PET-MAD and D3, 16 runs (158 atoms): 362 to 677 s each on 4 vCPUs (AMD EPYC, Intel Xeon).", "r²SCAN+rVV10 relaxation of the stack in our DFT code, 16 runs (158 atoms): 66 to 183 s each on 16 vCPUs (AMD EPYC, Intel Xeon)."]}